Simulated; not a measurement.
{"formula": "Ba2SmCu3O6", "space_group": "P4/mmm", "property": "band gap and magnetic moments under pressure", "method": {"name": "r²SCAN, from cells of slightly less and more volume with the shape and atoms relaxed, at 0 K", "program": "our DFT code", "known_error": "In our tests of r²SCAN on nine mostly stiff crystals without moments, the gap's dE/d ln V was on average 1.0 eV from the measured one and its dE/dP 7 meV per GPa, though a soft crystal's error per GPa can be many times that, and those tests say nothing of a magnet's slopes; none of those tests used our PAW files with 4f in the core."}, "notes": ["The remaining notes are on the crystal's structure and ground state.", "Sm is calculated as trivalent, with its 4f electrons held in the core, so their moment and levels are left out. Its PAW file is pslibrary's, regenerated with an added f projector that was set by agreement with VASP.", "r²SCAN can choose the wrong magnetic order, or give one to a crystal that really has none."], "caution": "Some of these results are doubtful; see the notes after them.", "structure": {"cell": {"a": 3.871, "c": 11.91}, "sites": [["Ba", "2g", 0, 0, 0.3079], ["Sm", "1a", 0, 0, 0], ["Cu", "1d", 0.5, 0.5, 0.5], ["Cu", "2h", 0.5, 0.5, 0.1403], ["O", "2h", 0.5, 0.5, 0.3491], ["O", "4i", 0, 0.5, 0.1254]], "relaxed_in": "r²SCAN", "starting_structure": "a calculated one from the Materials Project"}, "values": {"gap_slope_with_pressure_meV_per_GPa": null, "gap_slope_with_log_volume_eV": null, "least_direct_gap_slope_with_log_volume_eV": null, "log_moment_slope_with_log_volume": null, "hydrostatic_bulk_modulus_GPa": 95.9}, "ground_state": {"method": "r²SCAN", "program": "our DFT code", "energy_above_hull_meV_per_atom": 0, "band_gap_eV": 0.08, "magnetic_order_without_4f_moments": "antiferromagnetic"}, "notes_on_the_results": {"notes": ["With 1% less and more volume (steps of 0.01 in ln V), and the shape and atoms relaxed, in the same magnetic order, the pressure changes by +1.00 and −0.92 GPa, which is a bulk modulus of 95.9 GPa. Each 1% of volume changes a by 0.19% and c by 0.62%.", "The r²SCAN gap falls under 0.05 eV, which counts as none, when stretched, so no slope is given. From the squeezed cell to the stretched one, the conduction bands begin 0.128, 0.082 and 0.040 eV above the top of the valence bands.", "The integral of the spin density's size, which is 0.11 μB per atom, changes by +0.18% when squeezed and by −0.50% when stretched. Those make no single slope, as where the spin state changes. The squeezed side alone gives a d ln m/d ln V of −0.18 and the stretched side −0.50, and neither counts as a result.", "The remaining notes are on the crystal's structure and ground state.", "Without a U, the gap in r²SCAN of a compound with moments on an open d shell can be several times too narrow."]}, "run_times": {"this_property": ["Our DFT code, r²SCAN relaxation in a fixed cell, 5 runs (24 atoms, 294 k-points, spin-polarised): from 41 s (1 step) to 1.9 min (6 steps) on 16 vCPUs (AMD EPYC), summing to 6.0 min.", "Our DFT code, r²SCAN single point with band energies, 3 runs (24 atoms, 294 k-points, spin-polarised): from 51 s to 59 s (both of those: bands at 73 k-points) on 16 vCPUs (AMD EPYC), summing to 2.8 min.", "Together these used 2.3 vCPU-hours."]}}